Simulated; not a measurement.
{"formula": "ZnCO3", "space_group": "Pnma", "property": "lattice thermal conductivity", "of": {"temperature_K": 300}, "method": {"name": "the phonons' Boltzmann equation with three-phonon, four-phonon and isotope scattering, and wave-like tunnelling between branches, on forces from r²SCAN", "program": "The DFT code, phono3py 4.13 and FourPhonon 1.3, with our own scripts for the force constants", "known_error": "In our test of r²SCAN near 300 K on 44 crystals that are bonded in three dimensions, it lay typically 13% above single crystals' measured values and 50% above polycrystals', and one in ten was off by a factor of 2."}, "notes": ["The crystal is taken as perfectly ordered, and any mixing of its elements on one kind of site, as in a solid solution, would usually lower the conductivity, and greatly if their masses differ widely.", "The conductivity is a mean over directions, for the perfect lattice as it is at 0 K, whether or not that survives to this temperature.", "The force constants were fitted to the forces in 70 randomly displaced supercells, with Born charges found by perturbation theory with r²SCAN.", "The strongest bonds set the cubic forces' share, which says little of a loosely held atom.", "The carriers' medians are weighted by the heat that each mode carries, and that of the free path needn't be the product of the other two. These medians follow whichever modes still carry the heat, so more scattering can raise them.", "Branches are counted from the lowest at each wavevector.", "The phonons' mesh has 315 wavevectors, and a listed mode's share of the heat is that of all its equivalent wavevectors together. The modes nearest Γ also stand for the longer waves that the mesh misses, so their shares, and those of the lowest frequencies, depend on the mesh.", "Tunnelling between branches is in the conductivity, and is left out of the shares of the heat and of the medians.", "An element's sites are numbered in the order in which the structure lists them.", "Wavevectors q are in the reciprocal axes of the conventional cell.", "The remaining notes are on the crystal's structure and ground state.", "The gap in r²SCAN is typically 20 to 30% too narrow, by our tests."], "values": {"conductivity_W_per_m_K": 3.2, "conductivity_by_axis_W_per_m_K": {"a": 3.3, "b": 3.1, "c": 3.2}, "isotopically_pure_conductivity_W_per_m_K": 3.2, "conductivity_in_100_nm_grains_W_per_m_K": 2.6, "conductivity_by_axis_within_one_100_nm_grain_W_per_m_K": {"a": 2.6, "b": 2.6, "c": 2.6}, "frequency_below_which_heat_is_carried_in_100_nm_grains_cm-1": {"50%": 81, "90%": 224}, "percent_of_heat_by_the_lowest_three_branches_in_100_nm_grains": 63, "lattice_thermal_diffusivity_mm2_per_s": 1.2, "isochoric_heat_capacity_MJ_per_m3_K": 2.71, "heat_carriers": {"median_free_path_nm": 13, "median_speed_km_per_s": 3.0, "median_lifetime_ps": 4.1, "percent_of_heat_capacity_that_carries_half_the_heat": 0.85}, "frequency_below_which_heat_is_carried_cm-1": {"50%": 75, "90%": 201}, "percent_of_heat_by_frequency_cm-1": {"0 to 50": 31, "50 to 100": 39, "100 to 150": 14, "150 to 200": 6, "200 to 250": 4, "250 to 300": 2, "over 300": 4}, "percent_of_heat_by_branch": {"1": 29, "2": 18, "3": 23, "4": 3, "5": 4, "6": 1, "7 to 60": 22}, "modes_that_carry_the_most_heat": [{"branch": 3, "at": "q = (1/7, 0, 0)", "equivalent_wavevectors": 2, "frequency_cm-1": 49, "speed_km_per_s": 5.9, "lifetime_ps": 16, "percent_of_heat": 4.7}, {"branch": 3, "at": "q = (0, 0, 1/9)", "equivalent_wavevectors": 2, "frequency_cm-1": 57, "speed_km_per_s": 6.5, "lifetime_ps": 11, "percent_of_heat": 4.1}, {"branch": 3, "at": "q = (1/7, 0, 1/9)", "equivalent_wavevectors": 4, "frequency_cm-1": 76, "speed_km_per_s": 6.2, "lifetime_ps": 6.3, "percent_of_heat": 3.8}, {"branch": 1, "at": "q = (0, 1/5, 0)", "equivalent_wavevectors": 2, "frequency_cm-1": 28, "speed_km_per_s": 3.1, "lifetime_ps": 35, "percent_of_heat": 3.2}, {"branch": 3, "at": "q = (1/7, 1/5, 0)", "equivalent_wavevectors": 4, "frequency_cm-1": 76, "speed_km_per_s": 6.0, "lifetime_ps": 5.3, "percent_of_heat": 3.0}, {"branch": 1, "at": "q = (1/7, 0, 0)", "equivalent_wavevectors": 2, "frequency_cm-1": 25, "speed_km_per_s": 3.0, "lifetime_ps": 38, "percent_of_heat": 2.9}, {"branch": 1, "at": "q = (1/7, 1/5, 1/9)", "equivalent_wavevectors": 8, "frequency_cm-1": 45, "speed_km_per_s": 3.0, "lifetime_ps": 11, "percent_of_heat": 2.8}, {"branch": 3, "at": "q = (0, 1/5, 0)", "equivalent_wavevectors": 2, "frequency_cm-1": 61, "speed_km_per_s": 6.7, "lifetime_ps": 5.6, "percent_of_heat": 2.4}], "heat_capacity_weighted_anharmonic_linewidth_percent_of_frequency": 3.6, "cubic_forces_at_classical_thermal_displacements_percent_of_harmonic": 13, "four_phonon_percent_of_heat_carrying_phonons_scattering": 8, "tunnelling_percent_of_conductivity": 14}, "measured": ["Measured on ZnCO3 (R-3c): thermal conductivity 3.31 W/(m K) (polycrystal, 99% dense, 308 K, measured on a machined disk).", "Measured on ZnCO3 (R-3c): thermal conductivity 3.43 W/(m K) (polycrystal, 97% dense, 308 K, steady state).", "Measured on ZnCO3 (smithsonite, R-3c): thermal conductivity 2.56 W/(m K) (298 K).", "Measured on ZnCO3 (R-3c): thermal conductivity 3.47 W/(m K) (polycrystal, 308 K, Birch-type apparatus on machined disks)."], "structure": {"cell": {"a": 5.877, "b": 7.531, "c": 4.361}, "sites": [["Zn", "4a", 0, 0, 0], ["C", "4c", 0.1334, 0.25, 0.4988], ["O", "4c", 0.0482, 0.25, 0.2294], ["O", "8d", 0.1818, 0.1021, 0.6326]], "relaxed_in": "r²SCAN", "starting_structure": "a calculated one from the Alexandria database"}, "ground_state": {"method": "r²SCAN", "program": "dft", "energy_above_hull_meV_per_atom": 49, "magnetic_order": "none"}, "notes_on_the_results": {"notes": ["The conductivity would be 8% higher without four-phonon scattering, and 1% higher in the relaxation-time approximation.", "Our own correction for the longest sound waves, which phono3py's mesh samples poorly, gives 14% of the conductivity.", "The grains' walls are taken to scatter every phonon. The conductivity in grains includes 0.46 W/(m K) of tunnelling, which was calculated again with the walls' scattering added to the modes' widths. The values by axis within one grain include tunnelling.", "Tunnelling isn't calculated again for the mean values without four-phonon scattering and with one isotope of each element, but is held at 0.46 W/(m K).", "By the fitted force constants, the lowest optical mode at Γ is 96 cm⁻¹, moving the atoms mostly along a, with 87% of its kinetic energy on Zn and 12% on O (12% on O2); and the lowest mode of the waves that double the cell, at q = (0, 1/2, 0), is 65 cm⁻¹, moving the atoms mostly along a, with 64% of its kinetic energy on Zn and 30% on O (23% on O2). A mode can be low because its atoms are heavy, so these shares needn't show which atom is held most loosely.", "A separate calculation of its harmonic spectrum, by frozen waves, found no imaginary mode at its own wavevectors.", "The remaining notes are on the crystal's structure and ground state.", "The crystal lies 49 meV per atom above another structure of this formula, a measured one (COD 9000099) in space group R-3c."]}, "run_times": {"this_property": ["Drawing of randomly displaced supercells: 3 s on 4 vCPUs (AMD EPYC).", "r²SCAN single point, 60 runs: from 5 s (60 atoms, 2×2×2 k-mesh) to 23 s (100 atoms, 6 k-points) on 16 vCPUs, summing to 13 min.", "r²SCAN single point, 14 runs: from 18 s (60 atoms, 6 k-points) to 26 s (80 atoms, 4 k-points) on 4 vCPUs (Intel Xeon), summing to 5.0 min.", "r²SCAN DFPT permittivity and Born charges with their ground state (20 atoms, 48 k-points, further k-points of its own for the field's response): 19 s on 16 vCPUs (Intel Xeon).", "phono3py and FourPhonon, phonon Boltzmann transport with three-phonon scattering and randomly sampled four-phonon processes, after a fit of force constants to given forces (20 atoms, 315 three-phonon q-points): 4.5 min on 16 vCPUs (AMD EPYC).", "Together these used 5.0 vCPU-hours."]}}